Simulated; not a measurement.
{"formula": "RbLaTeBr2", "space_group": "Cmcm", "property": "spin–orbit splittings at the band edges", "method": {"name": "r²SCAN with spin–orbit coupling", "program": "dft", "known_error": "In our tests on 11 semiconductors with no atom heavier than tellurium, r²SCAN's split-off energies were typically 5% under the measured ones (in Carrier and Wei, arXiv:cond-mat/0403409), while its gaps are usually too narrow, and its spin splittings have had only one test against measurement (Sakano et al., arXiv:1205.3005)."}, "notes": ["The bands, and so the gap, were made self-consistent with spin–orbit coupling, with no atom moved.", "The crystal has an inversion, which with time reversal keeps every level twofold, so no band's spins are split.", "Coordinates of k are in the reciprocal axes of the conventional cell.", "The remaining notes are on the crystal's structure and ground state.", "The gap in r²SCAN+rVV10 is typically 20 to 30% too narrow, by our tests.", "With spin–orbit coupling a gap in r²SCAN+rVV10 is usually too narrow, so it needn't be nearer the real one than the gap without."], "values": {"r²SCAN_gap_without_the_coupling_eV": 1.5, "r²SCAN_gap_with_the_coupling_eV": 1.3, "valence_top_at": "Γ", "conduction_bottom_at": "zone-boundary point k = (0, 1, 0)", "valence_spin_splitting_meV": 0, "valence_spin_splitting_coefficient_α_eV_Å": 0, "conduction_spin_splitting_meV": 0, "conduction_spin_splitting_coefficient_α_eV_Å": 0}, "structure": {"cell": {"a": 4.614, "b": 18.727, "c": 9.12}, "sites": [["Rb", "4c", 0, 0.2909, 0.25], ["La", "4a", 0, 0, 0], ["Te", "4c", 0, 0.4978, 0.25], ["Br", "8f", 0, 0.1552, 0.0018]], "relaxed_in": "r²SCAN+rVV10", "starting_structure": "a calculated one from the Alexandria database"}, "ground_state": {"method": "r²SCAN+rVV10", "program": "dft", "energy_above_hull_meV_per_atom": 81, "magnetic_order": "none"}, "notes_on_the_results": {"notes": ["Without the coupling, neither edge is a threefold level that lies clear of the other bands, so no split-off energy is given."]}, "run_times": {"this_property": ["r²SCAN single point, 2 runs (10 atoms): 9 s (24 k-points) and 14 s (108 k-points) on 4 vCPUs (Intel Xeon).", "r²SCAN single point with band energies, 2 runs (10 atoms, 24 k-points): 10 s (bands at 18 k-points) and 16 s (bands at 49 k-points) on 4 vCPUs (Intel Xeon).", "r²SCAN+SOC single point with band energies (10 atoms, 24 k-points, with a search for the band edges over many further k-points): 16 s on 16 vCPUs (Intel Xeon).", "Together these used 7.5 vCPU-minutes."]}}